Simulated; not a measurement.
{"formula": "Mg2TeSe", "space_group": "P3m1", "property": "point defect", "of": {"defect": "Te vacancy"}, "method": {"name": "HSE06 supercell at one k-point, with the atoms held where r²SCAN+rVV10 left them after a search in PBEsol, and corrected for its size", "program": "VASP 6.6.1, with our DFT code for the band gap and the permittivities, and pydefect 0.10.1 for the correction", "known_error": "Seven anion vacancies' levels were 0.5 eV from measured ones on average."}, "notes": ["Charges from +2 to 0 were calculated, in a supercell of 48 atoms whose images lie 11.3 Å apart. There, at one mean-value k-point, away from Γ, VASP relaxed seven defect structures with PBEsol, and then, with r²SCAN+rVV10, the best at each charge that the defect held. A relaxation stops, often at its first step in the second functional, once it is predicted to gain under 4 meV more in the first or 8 meV in the second, and that gain is counted. One that runs out of steps may have up to 50 meV left. The size correction (after Kumagai and Oba) uses a static permittivity of 7.0 to 7.5 by axis.", "Only the nearest neighbours are listed, so longer bonds may be left out.", "The remaining notes are on the crystal's structure and ground state.", "The gap in r²SCAN+rVV10 is typically 20 to 30% too narrow, by our tests.", "With spin–orbit coupling a gap in r²SCAN+rVV10 is usually too narrow, so it needn't be nearer the real one than the gap without."], "caution": "Some of these results are doubtful; see the notes after them.", "structure": {"cell": {"a": 4.38, "c": 7.116}, "sites": [["Mg", "1a", 0, 0, 0], ["Mg", "1b", "1/3", "2/3", 0.4598], ["Te", "1a", 0, 0, 0.6073], ["Se", "1b", "1/3", "2/3", 0.0989]], "relaxed_in": "r²SCAN+rVV10", "starting_structure": "a calculated one from the Alexandria database"}, "values": {"host_band_gap_eV": 2.67, "stable_charges": [2, 0], "further_charges_may_be_stable": true, "transition_levels": [{"charges": "+2/0", "above_valence_band_eV": 1.33, "below_conduction_band_eV": 1.33}]}, "ground_state": {"method": "r²SCAN+rVV10", "program": "our DFT code", "energy_above_hull_meV_per_atom": 35, "magnetic_order": "none"}, "notes_on_the_results": {"notes": ["VASP then ran HSE06 on three of the defect's structures and on the perfect cell, with the atoms held. Those are the states that were stable in r²SCAN or might become so, and the hybrid hasn't tested any other charge. The valence-band top is the perfect cell's highest level, moved by r²SCAN's step from its k-point to the true top, and the gap of 2.7 eV is HSE06's by our DFT code. These values leave out spin–orbit coupling, which narrows the ground state's gap by 0.26 eV.", "As the Fermi level rises through the gap, the defect's charge goes from +2 to 0. (+2/0) lies 1.33 eV above the valence-band top and 1.33 eV below the conduction-band bottom. It takes more than one electron at once, but there the charge +1 lies 0.07 eV higher, so near that a negative U isn't shown. No negative state was found to be stable in the gap.", "Counting from the valence-band top, the study from r²SCAN+rVV10's energies, in the same gap, has (+2/+1) at 1.22 eV; (+1/0) at 1.29 eV.", "At a charge of +2, one Mg atom nearby moves 1.1 Å away from the site, and then has 3 Se at 2.58 Å and 1 Te at 3.08 Å. At a charge of 0, one Mg atom nearby moves 1.1 Å away from the site, and then has 3 Se at 2.58 Å and 1 Te at 3.06 Å, while 3 other Mg atoms move 0.6 Å towards the site.", "No run was made at a negative charge, since the search stops where PBEsol shows no level of the defect's own for more electrons, so such a state isn't ruled out.", "HSE06 often makes so wide a gap too narrow, by a few tenths of an eV or, in the widest, by over 2 eV, so levels may lie further from one edge or both than is given, and one just inside the true gap may be missed.", "The remaining notes are on the crystal's structure and ground state.", "Another structure of this formula, one from Alexandria in space group I-42d, lies 12 meV per atom below the crystal."]}, "run_times": {"this_property": ["Our DFT code, r²SCAN single point, 2 runs (4 atoms): 6 s (108 k-points) and 11 s (450 k-points) on 4 vCPUs (AMD EPYC).", "Our DFT code, r²SCAN single point with band energies, 2 runs (4 atoms, 108 k-points): 6 s (bands at 7 k-points) and 11 s (bands at 68 k-points) on 4 vCPUs (AMD EPYC).", "Our DFT code, HSE06 single point (4 atoms, 108 k-points): 12 s on 16 vCPUs (AMD EPYC).", "Our DFT code, r²SCAN single point with band energies (4 atoms, 196 k-points, bands at 4 k-points): 8 s on 4 vCPUs (Intel Xeon).", "Our DFT code, r²SCAN DFPT Γ-point phonons, permittivity and Born charges with their ground state (4 atoms, 144 k-points, further k-points of its own for the field's response): 42 s on 4 vCPUs (AMD EPYC).", "pydefect, finite-size charge corrections, 8 runs: 2 s each on 4 vCPUs, summing to 16 s.", "Its runs, timed or not, include those on the perfect crystal, and the semilocal search for the defect's structures."]}}